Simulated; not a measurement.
{"formula": "BiCuZrS4", "space_group": "Imma", "property": "Seebeck coefficient against doping and temperature", "of": {"carriers": "holes"}, "method": {"name": "Boltzmann equation at a constant relaxation time, on HSE06's bands with spin–orbit coupling, as our own script fitted them to its levels and r²SCAN's", "program": "The DFT code and BoltzTraP2 26.3.1", "known_error": "In our tests on 16 doped crystals with gaps under 1 eV in r²SCAN, it missed 66 measured coefficients by 20 μV/K in the median, and nine in ten by under 70."}, "notes": ["BoltzTraP2 interpolated the bands from 243 k-points that symmetry leaves distinct, and misses further points near the edges by about 1 meV.", "Each mass is that of one parabolic band with as many holes and the same conductivity or Seebeck coefficient. Those are of the holes alone, and count the undoped crystal's own among them.", "The values without an axis are for grains of all orientations side by side.", "While one sign of carrier conducts, the coefficient depends on how the relaxation time changes with energy, and not on its length. The second set of values has scattering in proportion to the density of states, which in doped crystals missed measurements by more, nearly always falling short, and sometimes had the wrong sign.", "The highest power factor is sought among the dopings of 10¹⁷ to 10²¹ per cm³ that give the coefficient the carriers' own sign, and leave the Fermi level within 0.5 eV of the gap.", "Doping only moves the Fermi level in the static crystal's bands, which is crude at 10²¹ per cm³. Phonon drag and polarons are left out, and whether the crystal can be so doped or so heated isn't calculated.", "The remaining notes are on the crystal's structure and ground state.", "r²SCAN puts Cu's and Ag's filled d levels too high, so such a compound's gap is typically 0.6 to 1.1 eV too narrow, and can close."], "caution": "Some of these results are doubtful; see the notes after them.", "values": {"net_doping_per_cm3": [1e+18, 1e+19, 1e+20, 1e+21], "seebeck_coefficient_microvolt_per_K": {"300 K": [482, 293, 135, 45], "600 K": [601, 404, 219, 83], "900 K": [492, 466, 276, 114]}, "seebeck_coefficient_with_scattering_by_density_of_states_microvolt_per_K": {"300 K": [369, 189, 76, 0], "600 K": [502, 308, 136, 13], "900 K": [241, 370, 188, 40]}, "seebeck_coefficient_by_axis_microvolt_per_K": {"a": {"300 K": [473, 285, 128, 45], "600 K": [591, 395, 211, 84], "900 K": [302, 458, 272, 118]}, "b": {"300 K": [478, 290, 132, 52], "600 K": [600, 403, 219, 91], "900 K": [402, 468, 280, 121]}, "c": {"300 K": [488, 298, 138, 42], "600 K": [604, 408, 221, 80], "900 K": [624, 468, 276, 109]}}, "conductivity_over_relaxation_time_1e18_per_ohm_m_s": {"300 K": [0.048, 0.47, 4.5, 32], "600 K": [0.042, 0.42, 4.0, 29], "900 K": [0.044, 0.35, 3.4, 26]}, "conductivity_over_relaxation_time_by_axis_1e18_per_ohm_m_s": {"a": {"300 K": [0.032, 0.31, 2.8, 18], "600 K": [0.026, 0.26, 2.4, 16], "900 K": [0.031, 0.21, 2.0, 15]}, "b": {"300 K": [0.035, 0.34, 3.2, 23], "600 K": [0.03, 0.3, 2.9, 22], "900 K": [0.034, 0.26, 2.5, 19]}, "c": {"300 K": [0.076, 0.76, 7.4, 56], "600 K": [0.07, 0.7, 6.8, 50], "900 K": [0.067, 0.59, 5.7, 44]}}, "undoped_seebeck_coefficient_microvolt_per_K": {"600 K": -75, "900 K": -68}, "undoped_seebeck_coefficient_with_scattering_by_density_of_states_microvolt_per_K": {"600 K": -432, "900 K": -313}, "undoped_seebeck_coefficient_by_axis_microvolt_per_K": {"a": {"600 K": -417, "900 K": -363}, "b": {"600 K": -322, "900 K": -235}, "c": {"600 K": 534, "900 K": 476}}, "undoped_conductivity_over_relaxation_time_1e18_per_ohm_m_s": {"600 K": 0.00084, "900 K": 0.028}, "undoped_conductivity_over_relaxation_time_by_axis_1e18_per_ohm_m_s": {"a": {"600 K": 0.00084, "900 K": 0.031}, "b": {"600 K": 0.00086, "900 K": 0.029}, "c": {"600 K": 0.00082, "900 K": 0.026}}, "undoped_carriers_of_each_sign_per_cm3": {"600 K": 8700000000000000.0, "900 K": 3.4e+17}, "fermi_level_below_the_valence_band_top_eV": {"300 K": [-0.07, 0.0, 0.08, 0.28], "600 K": [-0.21, -0.09, 0.04, 0.26], "900 K": [-0.38, -0.21, -0.02, 0.22]}, "conductivity_mass_in_electron_masses": {"300 K": [0.59, 0.6, 0.63, 0.87], "600 K": [0.67, 0.67, 0.7, 0.96], "900 K": [0.8, 0.8, 0.83, 1.1]}, "seebeck_mass_in_electron_masses": {"300 K": [0.92, 0.96, 1.1, 1.5], "600 K": [1.1, 1.2, 1.2, 1.5], "900 K": [1.3, 1.3, 1.3, 1.4]}, "highest_power_factor_over_relaxation_time_1e10_W_per_m_K2_s": {"300 K": 8.2, "600 K": 23, "900 K": 37}, "doping_at_that_power_factor_per_cm3": {"300 K": 1e+20, "600 K": 4e+20, "900 K": 5e+20}, "seebeck_coefficient_at_that_power_factor_microvolt_per_K": {"300 K": 121, "600 K": 132, "900 K": 157}, "gap_of_these_bands_eV": 0.87}, "structure": {"cell": {"a": 7.525, "b": 7.606, "c": 10.916}, "sites": [["Bi", "4a", 0, 0, 0], ["Cu", "4e", 0, 0.25, 0.6227], ["Zr", "4c", 0.25, 0.25, 0.25], ["S", "8h", 0, 0.0115, 0.2551], ["S", "8i", 0.2327, 0.25, 0.4845]], "relaxed_in": "r²SCAN", "starting_structure": "a calculated one from the Alexandria database"}, "ground_state": {"method": "r²SCAN", "program": "dft", "energy_above_hull_meV_per_atom": 17, "magnetic_order": "none"}, "notes_on_the_results": {"notes": ["The bands are r²SCAN's, corrected by a fit to HSE06's own levels at 36 k-points. Near the edges the fit misses a point that is left out of it by about 6 meV, on average.", "The bands have a gap of 0.87 eV, against a gap of 0.38 eV in r²SCAN with spin–orbit coupling.", "Within 0.3 eV of their top, the valence bands have maxima at the zone-boundary point k = (0, 0, 1) (one valley) and at the zone-boundary point k = (0, 0, 1) (one valley, 0.05 eV lower). Here k is in the reciprocal axes of the conventional cell. Valleys with a barrier of under 15 meV between them count as one.", "The undoped crystal's own electrons and holes change the coefficient by 10 μV/K or more up to 10¹⁸ per cm³ at 900 K, and the second set's often at heavier doping and lower temperature too. Those values hang on the gap, and on giving electrons and holes the same relaxation time.", "The undoped values hang on the gap, and the coefficient above all on the assumption that electrons and holes have the same relaxation time. At 600 K they hold only for a perfect crystal, since a real one's defects can outnumber so few carriers. At 300 K the gap is too wide for the sums to give them."]}, "run_times": {"this_property": ["r²SCAN+SOC single point with band energies, 7 runs (14 atoms, 72 k-points): from 15 s (bands at 35 k-points) to 93 s (bands at 96 k-points) on 16 vCPUs, summing to 5.0 min.", "Gaussian-process model of a hybrid's correction to the bands, 3 runs: 1 to 2 s each on 4 vCPUs (AMD EPYC), summing to 4 s.", "HSE06+SOC single point with band energies, 2 runs (14 atoms, 16 k-points, light settings): 93 s (bands at 12 k-points) and 1.7 min (bands at 18 k-points) on 16 vCPUs (AMD EPYC).", "BoltzTraP2, band interpolation and Boltzmann transport (14 atoms, 10 bands, 243 irreducible k-points): 10 s on 4 vCPUs (AMD EPYC).", "BoltzTraP2, band interpolation and search for valleys (14 atoms, 10 bands, 243 irreducible k-points): 6 s on 4 vCPUs (AMD EPYC).", "Together these used 2.2 vCPU-hours."]}}